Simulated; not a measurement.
{"formula": "CsSrVS4", "space_group": "P2_1/m", "property": "effective masses", "method": {"name": "r²SCAN+rVV10 without spin–orbit coupling or phonons, as the bare bands' conductivity masses, averaged over each edge's carriers at 300 K", "program": "The DFT code and BoltzTraP2 26.3.1", "known_error": "In our tests against HSE06 with spin–orbit coupling, r²SCAN's mean masses were 8% off for the electrons of 12 semiconductors and 13% off for the holes of nine, which were mostly too light."}, "notes": ["A carrier's mass is the harmonic mean over directions.", "The distance to the next band is the least at one k-point, among the states within 0.1 eV of the edge.", "Coordinates of k are in the reciprocal axes of the conventional cell.", "The remaining notes are on the crystal's structure and ground state.", "The gap in r²SCAN+rVV10 is typically 20 to 30% too narrow, by our tests."], "structure": {"cell": {"a": 6.498, "b": 6.782, "c": 9.597, "beta": 109.87}, "sites": [["Cs", "2e", 0.1899, 0.25, 0.4213], ["Sr", "2e", 0.2764, 0.25, 0.966], ["V", "2e", 0.6842, 0.25, 0.8131], ["S", "2e", 0.8694, 0.25, 0.0455], ["S", "2e", 0.8922, 0.25, 0.6823], ["S", "4f", 0.5273, 0.4981, 0.2336]], "relaxed_in": "r²SCAN+rVV10", "starting_structure": "a calculated one from the Alexandria database"}, "values": {"electron_mass_mₑ": 2.3, "electron_masses_by_direction_mₑ": {"along b": 1.2, "along a": 2.8, "normal to the ab plane": 8.2}, "electron_density_of_states_mass_mₑ": 2.8, "effective_density_of_conduction_states_at_300_K_per_cm3": 1.2e+20, "conduction_bottom_at": "Γ", "distance_to_the_next_conduction_band_eV": 0.14, "hole_mass_mₑ": 1.4, "hole_masses_by_direction_mₑ": {"along b": 0.56, "at 3° from a": 3.5, "at 3° from the normal to the ab plane": 30}, "hole_density_of_states_mass_mₑ": 3.3, "effective_density_of_valence_states_at_300_K_per_cm3": 1.5e+20, "valence_top_at": "near k = (0.4, 0, −0.59)", "distance_to_the_next_valence_band_eV": 0.09}, "ground_state": {"method": "r²SCAN+rVV10", "program": "dft", "energy_above_hull_meV_per_atom": 0, "magnetic_order": "none"}, "run_times": {"this_property": ["r²SCAN+rVV10 single point with band energies, 5 runs (14 atoms, 24 k-points): from 8 s (bands at 48 k-points) to 22 s (bands at 320 k-points) on 16 vCPUs (AMD EPYC), summing to 82 s.", "r²SCAN+rVV10 single point with band energies (14 atoms, 24 k-points, bands at 1 k-point): 11 s on 4 vCPUs (AMD EPYC).", "BoltzTraP2, band interpolation and Boltzmann transport (14 atoms, 8 bands, 524 irreducible k-points): 5 s on 4 vCPUs (AMD EPYC).", "Together these used 23 vCPU-minutes."]}}